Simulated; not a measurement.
{"formula": "Rb2Si4O9", "space_group": "P6_3/m", "property": "effective masses", "method": {"name": "r²SCAN without spin–orbit coupling or phonons, as the bare bands' conductivity masses, averaged over each edge's carriers at 300 K", "program": "The DFT code and BoltzTraP2 26.3.1", "known_error": "In our tests against HSE06 with spin–orbit coupling, r²SCAN's mean masses were 8% off for the electrons of 12 semiconductors and 13% off for the holes of nine, which were mostly too light."}, "notes": ["A carrier's mass is the harmonic mean over directions.", "The distance to the next band is the least at one k-point, among the states within 0.1 eV of the edge.", "The remaining notes are on the crystal's structure and ground state.", "The gap in r²SCAN is typically 20 to 30% too narrow, by our tests."], "caution": "The crystal's structure or ground state is in some doubt; see the notes after the results.", "structure": {"cell": {"a": 6.741, "c": 9.555}, "sites": [["Rb", "4f", "1/3", "2/3", 0.0591], ["Si", "2b", 0, 0, 0], ["Si", "6h", 0.3671, 0.1406, 0.25], ["O", "6h", 0.5009, 0.4232, 0.25], ["O", "12i", 0.0376, 0.8038, 0.6065]], "relaxed_in": "r²SCAN", "starting_structure": "a calculated one from the Materials Cloud three-dimensional crystals database, as copied in the data set Massive Atomic Diversity"}, "values": {"electron_mass_mₑ": 0.44, "electron_masses_by_direction_mₑ": {"in the ab plane": 0.47, "along c": 0.4}, "electron_density_of_states_mass_mₑ": 0.44, "effective_density_of_conduction_states_at_300_K_per_cm3": 7.3e+18, "conduction_bottom_at": "Γ", "distance_to_the_next_conduction_band_eV": 1.93, "hole_mass_mₑ": 2.7, "hole_masses_by_direction_mₑ": {"in the ab plane": 4.2, "along c": 1.5}, "hole_density_of_states_mass_mₑ": 5.9, "effective_density_of_valence_states_at_300_K_per_cm3": 3.6e+20, "valence_top_at": "M", "distance_to_the_next_valence_band_eV": 0.0}, "ground_state": {"method": "r²SCAN", "program": "dft", "energy_above_hull_meV_per_atom": 6, "magnetic_order": "none"}, "notes_on_the_results": {"notes": ["The remaining notes are on the crystal's structure and ground state.", "The crystal lies 6 meV per atom above another structure of this formula, one built by analogy with a form of K₂Si₄O₉, in space group P-1."]}, "run_times": {"this_property": ["r²SCAN single point with band energies, 5 runs (30 atoms, 48 k-points): from 9 s (bands at 24 k-points) to 37 s (bands at 320 k-points) on 16 vCPUs (AMD EPYC), summing to 1.9 min.", "BoltzTraP2, band interpolation and Boltzmann transport (30 atoms, 7 bands, 281 irreducible k-points): 4 s on 4 vCPUs (AMD EPYC).", "Together these used 30 vCPU-minutes."]}}